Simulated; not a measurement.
{"material": "NiSn", "family": "compounds of solder joints and wire bonds", "design": {"compound": "NiSn", "pad": "Ni", "solder": "Sn"}, "formula": "NiSn", "started_from": "a structure of the plain compound from a list of calculated crystals, which a learned potential may have relaxed", "space_group_of_that_start": "P6_3/mmc", "method": "r²SCAN, at 0 K, with the cell and atoms relaxed and without spin–orbit coupling", "check_against_measurements": {"summary": "For plain compounds the change of volume passed its check against diffraction, where differences between two missed by 1.6 percentage points (root mean square, 106 crystals), or 2.1 for those of Fe and Co (19). Differences in the heat missed calorimetry's by 11 kJ for each mole of atoms on 44 crystals, and by 9 on 8 of Fe and Co. Young's modulus was compared with measurements on 15, one of them calculated in another structure, while Fe₃Al, tried later, gave no value. The energy above rivals is unchecked.", "properties": {"change of volume": {"bar": "met", "least_change_taken_as_resolved": "2.2 percentage points"}, "heat of reaction": {"bar": "missed, with an error in a change of 11 kJ for each mole of atoms, against a bar of 8 and 27 for predicting no change", "least_change_taken_as_resolved": "11.1 kJ/mol of atoms"}, "Young's modulus": {"bar": "missed, with an error in a ratio of a factor of 1.33, against a bar of 1.22 and 1.58 for predicting no change", "least_change_taken_as_resolved": "34%"}}}, "warnings": "The compound is in the lowest of the ordered structures that were tried, which isn't always the one that is known, and it may form only when hot or under pressure. Most measured compounds of Cu, Ni, Fe and Co give out more heat than is calculated, so a positive heat needn't mean that one doesn't form. The rivals are the elements and a list of binary compounds, calculated in the same way, with no solid solutions or ternary compounds. Phonons aren't tested.", "volume_change_on_forming_from_the_solid_elements_percent": -10.73, "heat_of_formation_kJ_per_mole_of_atoms": -26.32, "energy_above_its_rivals_kJ_per_mole_of_atoms": -1.84, "rivals_lowest_mixture_by_shares_of_the_atoms": {"Ni3Sn2": 0.417, "Ni3Sn4": 0.583}, "largest_move_of_an_atom_on_relaxing_angstrom": 0.0, "largest_strain_of_the_cells_shape_percent": 0.5, "passes_the_test_of_stability": true, "test_of_stability": "On relaxing, no atom moves by over 0.6 Å and the cell's shape strains by at most 12%. The crystal also lies at most 5 kJ for each mole of atoms above its rivals, or, if the compound without additives already lies above its own rivals, at most 5 kJ more than that.", "volume_cubic_angstrom_per_atom": 16.997, "density_g_per_cm3": 8.666, "structure_before_relaxing": {"cell_angstrom": [[3.9916, 0.0, 0.0], [-1.9958, 3.4568, 0.0], [0.0, 0.0, 5.0576]], "symbols": ["Ni", "Ni", "Sn", "Sn"], "fractional_positions": [[0.0, 0.0, 0.0], [0.0, 0.0, 0.5], [0.33333, 0.66667, 0.25], [0.66667, 0.33333, 0.75]]}, "structure_after_relaxing": {"cell_angstrom": [[3.9467, 0.0, 0.0], [-1.9733, 3.4179, 0.0], [0.0, 0.0, 5.0402]], "symbols": ["Ni", "Ni", "Sn", "Sn"], "fractional_positions": [[0.0, 0.0, 0.0], [0.0, 0.0, 0.5], [0.33333, 0.66667, 0.25], [0.66667, 0.33333, 0.75]]}, "hill_moduli_GPa": {"young": 144.2, "bulk": 125.3, "shear": 55.1}, "elastic_constants_in_the_relaxed_structures_axes_GPa": [[177.2, 108.0, 87.2, 0.0, 0.0, -0.0], [108.0, 177.2, 87.2, 0.0, -0.0, -0.0], [87.2, 87.2, 209.2, 0.0, -0.0, -0.0], [0.0, 0.0, 0.0, 84.5, 0.0, 0.0], [0.0, -0.0, -0.0, 0.0, 84.5, -0.0], [-0.0, -0.0, -0.0, 0.0, -0.0, 34.6]], "elasticity": "Voigt order xx, yy, zz, yz, xz, xy, with engineering shears, from stresses under strains of about 1% with the atoms relaxed. The moduli are Hill's means for random grains.", "run_times": ["r²SCAN relaxation of the cell, 2 runs (4 atoms): 65 to 130 s each on 4 vCPUs (Intel Xeon).", "r²SCAN relaxation in a strained cell, 4 runs (4 atoms): 31 to 252 s each on 4 vCPUs (Intel Xeon).", "r²SCAN relaxation in a strained cell (4 atoms): 22 s on 16 vCPUs (AMD EPYC).", "r²SCAN bands in the DFT code (4 atoms): 7 s on 16 vCPUs (AMD EPYC)."]}